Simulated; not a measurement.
{"formula": "Ba2In3Sn", "space_group": "Pmm2", "property": "orbital make-up of the electronic states", "method": {"name": "r²SCAN, with Löwdin's projections of the states", "program": "our DFT code", "known_error": "In our tests on 61 crystals, our DFT code and VASP agreed within 0.05 eV on a centre and 1 point on a share nine times in ten, but another choice of orbitals often changes a share by 10 to 60% of itself, and typically moves a centre by 0.1 eV, or by 0.3 for an early metal's d and 0.7 for a metal's p."}, "notes": ["Our DFT code projects the states on free atoms' orbitals, made orthogonal by Löwdin's method, and our own script averages over energy, so counts and shares are approximate.", "A shell's centre is the mean energy of the middle 80% of its filled states, over all its element's atoms, and its marks are the means around their 10% and 90% points. Its count includes its share of the bonds, so a formally empty shell has one too.", "Energies are from the Fermi level, and states are counted down to −17 eV. A shell may have gaps between its marks, so its centre is a mean and needn't be a level. Weight in a distant band can pull a mark far out, and the centre too.", "Densities of states are of both spins, and are converged to about 5%, except beside narrow peaks and in dips. Those at the Fermi level are averaged over about 0.1 eV, so beside a steep edge they take in its tail.", "The rest of the states lies in shells that aren't named, such as most elements' outer s, or in no orbital, as between the atoms. Most metals' empty p shells aren't projected on, so their neighbours' counts and shares take in part of that weight.", "The empty d shell of Ba is projected on for the shares, and not for the counts.", "The d shell of Ba is wide enough to take in part of the neighbours' states, so its weight at the Fermi level can be too high.", "These states are calculated without spin–orbit coupling, which would split Ba 5p, In 5p and Sn 5p."], "values": {"filled_shells": {"Ba 5p": {"electrons_per_atom": 6.0, "centre_eV": -14.12, "lower_mark_eV": -14.2, "upper_mark_eV": -14.0}, "In 5s": {"electrons_per_atom": 1.2, "centre_eV": -5.92, "lower_mark_eV": -8.1, "upper_mark_eV": -3.0}, "In 5p": {"electrons_per_atom": 2.6, "centre_eV": -2.17, "lower_mark_eV": -7.1, "upper_mark_eV": -0.4}, "Sn 5s": {"electrons_per_atom": 1.4, "centre_eV": -7.59, "lower_mark_eV": -8.6, "upper_mark_eV": -4.2}, "Sn 5p": {"electrons_per_atom": 3.3, "centre_eV": -2.22, "lower_mark_eV": -5.8, "upper_mark_eV": -0.8}}, "states_at_the_fermi_level_per_eV_per_atom": 0.39, "mean_states_per_eV_per_atom_in_ranges_from_the_fermi_level": {"−1.5 to 0 eV": 0.59, "−0.3 to 0 eV": 0.36, "0 to 0.3 eV": 0.44, "0 to 1.5 eV": 0.46}, "shares_at_the_fermi_level_percent": {"Ba 5d": 49, "In 5p": 38, "Sn 5p": 7, "In 5s": 2, "Sn 5s": 1, "the rest": 3}, "states_at_the_fermi_level_per_eV_per_atom_of_its_element": {"Ba 5d": 0.57, "In 5s": 0.015, "In 5p": 0.3, "Sn 5s": 0.022, "Sn 5p": 0.17}}, "structure": {"cell": {"a": 4.893, "b": 5.2, "c": 8.453}, "sites": [["Ba", "1a", 0, 0, 0], ["Ba", "1c", 0.5, 0, 0.4918], ["In", "1b", 0, 0.5, 0.3349], ["In", "1b", 0, 0.5, 0.6663], ["In", "1d", 0.5, 0.5, 0.8235], ["Sn", "1d", 0.5, 0.5, 0.1597]], "relaxed_in": "r²SCAN", "starting_structure": "a calculated one from the Alexandria database"}, "ground_state": {"method": "r²SCAN", "program": "our DFT code", "energy_above_hull_meV_per_atom": 32, "magnetic_order": "none"}, "repeats": [{"of": "the analysis of the shells", "report": ["Our own script projected VASP's r²SCAN states of our DFT code's structure on free atoms' orbitals, made orthogonal by Löwdin's method, so counts and shares are approximate.", "Filled states per atom, of the shells that this analysis covers, with their centre, and in brackets their mean energies around the 10% and the 90% mark: Ba 5p, 6.0 electrons at −14.11 eV (−14.21 to −14.02); In 5s, 1.1 electrons at −5.93 eV (−8.17 to −3.02); In 5p, 2.6 electrons at −2.22 eV (−7.31 to −0.45); Sn 5s, 1.4 electrons at −7.60 eV (−8.64 to −4.14); Sn 5p, 3.3 electrons at −2.26 eV (−6.05 to −0.83).", "Energies are from the Fermi level, and states are counted down to −17 eV. A shell may have gaps between its marks, and a little weight in a distant band can pull either one far out."]}, {"of": "the analysis of the Fermi level", "report": ["Our own script projected VASP's r²SCAN states of our DFT code's structure on free atoms' orbitals, made orthogonal by Löwdin's method, so counts and shares are approximate.", "States at the Fermi level, per eV and per atom of each element: Ba 5d 0.549, In 5s 0.014, In 5p 0.286, Sn 5s 0.021 and Sn 5p 0.162. So the states there are 49% Ba 5d, 2% In 5s, 38% In 5p, 1% Sn 5s, 7% Sn 5p and 4% in other orbitals. The d shell of Ba is wide enough to take in part of its neighbours' states, so its share can be too high.", "All the states, of both spins, per eV and atom: 0.377 at the Fermi level. Below it they average 0.354 over 0.3 eV and 0.591 over 1.5 eV, and above it 0.443 and 0.464.", "Within 1.5 eV of the Fermi level, and averaged over about 0.1 eV, that density is highest (0.79) at −1.15 eV, and stays above half of that from −2.53 to −0.33 eV, which reaches beyond those 1.5 eV. It is lowest (0.33) at +1.15 eV."]}], "notes_on_the_results": {"notes": ["Within 1.5 eV of the Fermi level the density of states, per eV and atom and averaged over about 0.1 eV, is highest (0.79) at −1.15 eV. It stays above half of that from −2.53 to −0.33 eV, which reaches beyond those 1.5 eV. Within 1.5 eV of the Fermi level it is lowest (0.33) at +1.15 eV."]}, "run_times": {"this_property": ["Our DFT code, r²SCAN single point with density of states, 2 runs (6 atoms, 245 k-points, 1,456-point k-mesh for the density of states): 33 to 40 s each on 16 vCPUs.", "Of these, the runs added for the analysis of the shells (methods run: r²SCAN) used 11 vCPU-minutes.", "Of these, the runs added for the analysis of the Fermi level (methods run: r²SCAN) used 8.8 vCPU-minutes.", "A calculation may also rest on runs that weren't added for it."]}}